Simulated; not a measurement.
{"formula": "Sc4Ru2RhIn", "space_group": "R-3m", "property": "Mössbauer parameters", "of": {"nucleus": "99Ru"}, "method": {"name": "r²SCAN", "program": "dft", "known_error": "In our tests its isomer shifts missed 11 measured ones by 0.06 mm/s on average, of a range of 1.9."}, "notes": ["The parameters are for atoms at rest. Velocities are for the γ ray of 89.4 keV. The coupling is eQVzz, for the excited level's tabulated quadrupole moment Q of +231 mb (Stone, IAEA, INDC(NDS)-0833, 2021).", "The isomer shift is against Ru metal, from the density at the nucleus by a straight line that is fitted to the measured shifts of 11 sites. Four of those are complex ions, which we calculated in salts of our own choice. We haven't compared this nucleus's calculated couplings with measured ones.", "Spin–orbit coupling is left out, which can move the gradients at and beside In. In our tests it moved some heavy elements' by next to nothing, and Bi's in Bi₂Se₃ by over half."], "structure": {"cell": {"a": 4.623, "c": 22.9}, "sites": [["Sc", "6c", 0, 0, 0.1175], ["Sc", "6c", 0, 0, 0.3703], ["Ru", "6c", 0, 0, 0.2492], ["Rh", "3a", 0, 0, 0], ["In", "3b", 0, 0, 0.5]], "relaxed_in": "r²SCAN", "starting_structure": "a calculated one from the Alexandria database"}, "values": {"sites": {"Ru": {"isomer_shift_mm_per_s": -0.08, "quadrupole_coupling_mm_per_s": -0.22, "Vzz_1e21_V_per_m2": -2.82, "asymmetry": 0, "Vzz_axis": "along c (towards a neighbouring Sc)"}}}, "ground_state": {"method": "r²SCAN", "program": "dft", "energy_above_hull_meV_per_atom": 64, "magnetic_order": "none"}, "notes_on_the_results": {"notes": ["By Löwdin's projections, Ru's d orbitals hold 7.57 electrons, and dxy + dx²−y² − (dxz + dyz)/2 − dz² is −0.01, with z along the axis of Vzz. These counts move charge from anions to cations, so they compare only between sites with like neighbours, and to about 0.03 electron. A positive imbalance makes Vzz more positive, but uneven p orbitals, which aren't counted, often outweigh it."]}, "run_times": {"this_property": ["r²SCAN single point with electric field gradients (8 atoms, 2,916 k-points): 15 s on 16 vCPUs (AMD EPYC).", "r²SCAN single point with electric field gradients (8 atoms, 1,372 k-points): 28 s on 4 vCPUs (AMD EPYC).", "r²SCAN single point (8 atoms, 784 k-points): 22 s on 4 vCPUs (AMD EPYC).", "Together these used 7.3 vCPU-minutes."]}}